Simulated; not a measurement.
{"series": "A free film of a compound in the phase monoclinic (P2₁/c) with (111) faces, 5 layers of cations thick, at -1.5% biaxial strain, bare", "what_changes": "the compound", "about": "These values are gathered from the members' own records, and the series may have further members that aren't given here. A pair of members is compared in the methods that have both. The methods disagree on it if two put it in opposite orders, each by more than any stated margin, and it's otherwise too close to tell if one is within that margin. Signs are counted likewise. A percentage is null where the mean size is within the margin. Agreement between methods doesn't show that they're right.", "quantities": [{"quantity": "the mean surface energy of its two faces, in J/m²", "methods_and_checks": ["Single points, in VASP unless another code is named, on r²SCAN+rVV10 structures that the learned potential PET-MAD searched, at 0 K with static nuclei. One-shot HSE06 is HSE06's energy and levels on r²SCAN+rVV10's orbitals, without self-consistency. r²SCAN+rVV10's bare surface energies, as means over Wulff shapes, against 17 measured on oxides, nearly all by calorimetry on powders: 28% off on average (our mark is 25%), and 7 are too large in size; the changes between them are 79% off (mark 50%), and 37 of 49 go the right way. This missed our marks. The measurements disagree too: monoclinic ZrO2 has 3.45 J/m² by its heat of solution (Radha et al., 2009), and 1.93 by that of adsorbing water (Drazin and Castro, 2015). r²SCAN+rVV10's shifts of the outer atoms, against 18 from diffraction on TiO2, Al2O3, MgO and ZnO: 64% off on average (our mark is 40%), and 12 are too large in size; 16 of 18 have the right sign. This missed our marks. A search with twice the effort, from another seed, found a lower form, by over 0.02 J/m², in 0 of 40 bare films that keep their phase. The largest gain was 0.00 J/m², or 0% of their mean surface energy. The records give the forms so found, but a film with no such start may have missed as much."], "members": [{"member": "HfO2", "r²SCAN+rVV10": 1.677, "r²SCAN": 1.423, "PBEsol": 1.341, "LDA": 1.592, "one-shot HSE06": 1.281}, {"member": "ZrO2", "r²SCAN+rVV10": 1.519, "r²SCAN": 1.284, "PBEsol": 1.23, "LDA": 1.472, "one-shot HSE06": 1.177}, {"member": "Hf0.5Zr0.5O2", "r²SCAN+rVV10": 1.595, "r²SCAN": 1.351, "PBEsol": 1.284, "LDA": 1.531, "one-shot HSE06": 1.227}], "agreement": {"margin": 0.02, "all methods": {"on_each_member's_sign": {"agree": 3, "disagree": 0}, "on_each_pair's_order": {"agree": 3, "disagree": 0}}, "r²SCAN against r²SCAN+rVV10": {"on_each_member's_sign": {"agree": 3, "disagree": 0}, "on_each_pair's_order": {"agree": 3, "disagree": 0}, "mean_difference": -0.244, "mean_absolute_difference_as_percent_of_the_mean_size": 15.3, "mean_absolute_difference_in_changes_between_members_as_percent_of_their_mean_size": 12.0}, "PBEsol against r²SCAN+rVV10": {"on_each_member's_sign": {"agree": 3, "disagree": 0}, "on_each_pair's_order": {"agree": 3, "disagree": 0}, "mean_difference": -0.312, "mean_absolute_difference_as_percent_of_the_mean_size": 19.5, "mean_absolute_difference_in_changes_between_members_as_percent_of_their_mean_size": 29.7}, "LDA against r²SCAN+rVV10": {"on_each_member's_sign": {"agree": 3, "disagree": 0}, "on_each_pair's_order": {"agree": 3, "disagree": 0}, "mean_difference": -0.0653, "mean_absolute_difference_as_percent_of_the_mean_size": 4.1, "mean_absolute_difference_in_changes_between_members_as_percent_of_their_mean_size": 24.1}, "one-shot HSE06 against r²SCAN+rVV10": {"on_each_member's_sign": {"agree": 3, "disagree": 0}, "on_each_pair's_order": {"agree": 3, "disagree": 0}, "mean_difference": -0.369, "mean_absolute_difference_as_percent_of_the_mean_size": 23.1, "mean_absolute_difference_in_changes_between_members_as_percent_of_their_mean_size": 34.2}}}, {"quantity": "the film's energy over the compound's usual crystal, in meV per cation", "methods_and_checks": ["Single points, in VASP unless another code is named, on r²SCAN+rVV10 structures that the learned potential PET-MAD searched, at 0 K with static nuclei. One-shot HSE06 is HSE06's energy and levels on r²SCAN+rVV10's orbitals, without self-consistency. r²SCAN+rVV10's bare surface energies, as means over Wulff shapes, against 17 measured on oxides, nearly all by calorimetry on powders: 28% off on average (our mark is 25%), and 7 are too large in size; the changes between them are 79% off (mark 50%), and 37 of 49 go the right way. This missed our marks. The measurements disagree too: monoclinic ZrO2 has 3.45 J/m² by its heat of solution (Radha et al., 2009), and 1.93 by that of adsorbing water (Drazin and Castro, 2015). r²SCAN+rVV10's shifts of the outer atoms, against 18 from diffraction on TiO2, Al2O3, MgO and ZnO: 64% off on average (our mark is 40%), and 12 are too large in size; 16 of 18 have the right sign. This missed our marks. A search with twice the effort, from another seed, found a lower form, by over 0.02 J/m², in 0 of 40 bare films that keep their phase. The largest gain was 0.00 J/m², or 0% of their mean surface energy. The records give the forms so found, but a film with no such start may have missed as much."], "members": [{"member": "HfO2", "r²SCAN+rVV10": 511.1, "r²SCAN": 443.7, "PBEsol": 414.5, "LDA": 471.1, "one-shot HSE06": 400.5}, {"member": "ZrO2", "r²SCAN+rVV10": 470.3, "r²SCAN": 406.7, "PBEsol": 380.9, "LDA": 438.6, "one-shot HSE06": 370.5}, {"member": "Hf0.5Zr0.5O2", "r²SCAN+rVV10": 489.7, "r²SCAN": 424.3, "PBEsol": 397.1, "LDA": 454.4, "one-shot HSE06": 384.8}], "agreement": {"margin": 3.0, "all methods": {"on_each_member's_sign": {"agree": 3, "disagree": 0}, "on_each_pair's_order": {"agree": 3, "disagree": 0}}, "r²SCAN against r²SCAN+rVV10": {"on_each_member's_sign": {"agree": 3, "disagree": 0}, "on_each_pair's_order": {"agree": 3, "disagree": 0}, "mean_difference": -65.5, "mean_absolute_difference_as_percent_of_the_mean_size": 13.4, "mean_absolute_difference_in_changes_between_members_as_percent_of_their_mean_size": 9.3}, "PBEsol against r²SCAN+rVV10": {"on_each_member's_sign": {"agree": 3, "disagree": 0}, "on_each_pair's_order": {"agree": 3, "disagree": 0}, "mean_difference": -92.9, "mean_absolute_difference_as_percent_of_the_mean_size": 18.9, "mean_absolute_difference_in_changes_between_members_as_percent_of_their_mean_size": 17.6}, "LDA against r²SCAN+rVV10": {"on_each_member's_sign": {"agree": 3, "disagree": 0}, "on_each_pair's_order": {"agree": 3, "disagree": 0}, "mean_difference": -35.7, "mean_absolute_difference_as_percent_of_the_mean_size": 7.3, "mean_absolute_difference_in_changes_between_members_as_percent_of_their_mean_size": 20.3}, "one-shot HSE06 against r²SCAN+rVV10": {"on_each_member's_sign": {"agree": 3, "disagree": 0}, "on_each_pair's_order": {"agree": 3, "disagree": 0}, "mean_difference": -105.0, "mean_absolute_difference_as_percent_of_the_mean_size": 21.4, "mean_absolute_difference_in_changes_between_members_as_percent_of_their_mean_size": 26.5}}}, {"quantity": "the film's gap, in eV", "methods_and_checks": ["Single points, in VASP unless another code is named, on r²SCAN+rVV10 structures that the learned potential PET-MAD searched, at 0 K with static nuclei. One-shot HSE06 is HSE06's energy and levels on r²SCAN+rVV10's orbitals, without self-consistency. The crystals' ionisation energies in HSE06, one-shot or self-consistent, against 9 from photoemission on oxides and GaN: 7% off on average (our mark is 10%), and 3 are too large in size; the changes between them are 71% off (mark 50%), and 24 of 27 go the right way. This missed our marks. A search with twice the effort, from another seed, found a lower form, by over 0.02 J/m², in 0 of 40 bare films that keep their phase. The largest gain was 0.00 J/m², or 0% of their mean surface energy. The records give the forms so found, but a film with no such start may have missed as much. One-shot gaps are wider than self-consistent ones by 10% in TiO2, 32% in CeO2, and within 5% of them in our other compounds that had both."], "members": [{"member": "HfO2", "r²SCAN+rVV10": 4.58, "one-shot HSE06": 5.79}, {"member": "ZrO2", "r²SCAN+rVV10": 4.25, "one-shot HSE06": 5.44}, {"member": "Hf0.5Zr0.5O2", "r²SCAN+rVV10": 4.32, "one-shot HSE06": 5.52}], "agreement": {"margin": 0.05, "one-shot HSE06 against r²SCAN+rVV10": {"on_each_member's_sign": {"agree": 3, "disagree": 0}, "on_each_pair's_order": {"agree": 3, "disagree": 0}, "mean_difference": 1.2, "mean_absolute_difference_as_percent_of_the_mean_size": 27.4, "mean_absolute_difference_in_changes_between_members_as_percent_of_their_mean_size": 6.1}}}, {"quantity": "the crystal's ionisation energy through the film's faces, as their mean, in eV", "methods_and_checks": ["Single points, in VASP unless another code is named, on r²SCAN+rVV10 structures that the learned potential PET-MAD searched, at 0 K with static nuclei. One-shot HSE06 is HSE06's energy and levels on r²SCAN+rVV10's orbitals, without self-consistency. The crystals' ionisation energies in HSE06, one-shot or self-consistent, against 9 from photoemission on oxides and GaN: 7% off on average (our mark is 10%), and 3 are too large in size; the changes between them are 71% off (mark 50%), and 24 of 27 go the right way. This missed our marks. A search with twice the effort, from another seed, found a lower form, by over 0.02 J/m², in 0 of 40 bare films that keep their phase. The largest gain was 0.00 J/m², or 0% of their mean surface energy. The records give the forms so found, but a film with no such start may have missed as much. One-shot gaps are wider than self-consistent ones by 10% in TiO2, 32% in CeO2, and within 5% of them in our other compounds that had both."], "members": [{"member": "HfO2", "r²SCAN+rVV10": 7.54, "one-shot HSE06": 8.28}, {"member": "ZrO2", "r²SCAN+rVV10": 7.37, "one-shot HSE06": 8.11}, {"member": "Hf0.5Zr0.5O2", "r²SCAN+rVV10": 7.45, "one-shot HSE06": 8.18}], "agreement": {"margin": 0.05, "one-shot HSE06 against r²SCAN+rVV10": {"on_each_member's_sign": {"agree": 3, "disagree": 0}, "on_each_pair's_order": {"agree": 3, "disagree": 0}, "mean_difference": 0.737, "mean_absolute_difference_as_percent_of_the_mean_size": 9.9, "mean_absolute_difference_in_changes_between_members_as_percent_of_their_mean_size": 5.9}}}, {"quantity": "the mean surface stress, in N/m", "methods_and_checks": ["Single points, in VASP unless another code is named, on r²SCAN+rVV10 structures that the learned potential PET-MAD searched, at 0 K with static nuclei. One-shot HSE06 is HSE06's energy and levels on r²SCAN+rVV10's orbitals, without self-consistency. It hasn't been checked against measurements. A search with twice the effort, from another seed, found a lower form, by over 0.02 J/m², in 0 of 40 bare films that keep their phase. The largest gain was 0.00 J/m², or 0% of their mean surface energy. The records give the forms so found, but a film with no such start may have missed as much."], "members": [{"member": "HfO2", "r²SCAN+rVV10": 3.44}, {"member": "ZrO2", "r²SCAN+rVV10": 2.97}, {"member": "Hf0.5Zr0.5O2", "r²SCAN+rVV10": 3.2}]}]}